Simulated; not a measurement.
{"formula": "CaPbBr4", "space_group": "P2/m", "property": "effective masses", "method": {"name": "r²SCAN+rVV10 without spin–orbit coupling or phonons, as the bare bands' conductivity masses, averaged over each edge's carriers at 300 K", "program": "The DFT code and BoltzTraP2 26.3.1", "known_error": "Without spin–orbit coupling, masses in compounds of Tl, Pb, Bi, Po or At can be far off, and in our tests on two lead chalcogenides were about four times the measured ones or more."}, "notes": ["The layers lie in the bc plane.", "A carrier's mass is the harmonic mean over directions.", "The distance to the next band is the least at one k-point, among the states within 0.1 eV of the edge.", "Spin–orbit coupling on its heavy atoms can change the masses markedly.", "Coordinates of k are in the reciprocal axes of the conventional cell.", "The remaining notes are on the crystal's structure and ground state.", "Without spin–orbit coupling, the gap in r²SCAN+rVV10 of a halide of Tl or Pb is typically about 10% too narrow.", "With spin–orbit coupling a gap in r²SCAN+rVV10 is usually too narrow, so it needn't be nearer the real one than the gap without."], "structure": {"cell": {"a": 6.248, "b": 4.288, "c": 7.541, "beta": 90.71}, "sites": [["Ca", "1a", 0, 0, 0], ["Pb", "1f", 0, 0.5, 0.5], ["Br", "2m", 0.2626, 0, 0.3202], ["Br", "2n", 0.251, 0.5, 0.8462]], "relaxed_in": "r²SCAN+rVV10", "starting_structure": "a calculated one from the Open Quantum Materials Database"}, "values": {"electron_mass_mₑ": 0.77, "electron_masses_by_direction_mₑ": {"along b": 0.41, "along c": 0.72, "along a": 9.5}, "electron_mass_within_layers_mₑ": 0.53, "electron_density_of_states_mass_mₑ": 1.7, "effective_density_of_conduction_states_at_300_K_per_cm3": 5.4e+19, "conduction_bottom_at": "near k = (0.33, 0, 0)", "distance_to_the_next_conduction_band_eV": 0.78, "hole_mass_mₑ": 1.3, "hole_masses_by_direction_mₑ": {"at 12° from the normal to the ab plane": 0.59, "at 12° from a": 2.7, "along b": 3.4}, "hole_mass_within_layers_mₑ": 1.0, "hole_density_of_states_mass_mₑ": 2.3, "effective_density_of_valence_states_at_300_K_per_cm3": 8.6e+19, "valence_top_at": "zone-boundary point k = (0, 0, 0.5)", "distance_to_the_next_valence_band_eV": 0.51}, "ground_state": {"method": "r²SCAN+rVV10", "program": "dft", "energy_above_hull_meV_per_atom": 20, "magnetic_order": "none"}, "run_times": {"this_property": ["r²SCAN+rVV10 single point with band energies, 2 runs (6 atoms, 48 k-points): 8 s (bands at 1 k-point) and 12 s (bands at 84 k-points) on 4 vCPUs (Intel Xeon).", "r²SCAN+rVV10 single point with band energies, 4 runs (6 atoms, 48 k-points): from 7 s (bands at 255 k-points) to 15 s (bands at 320 k-points) on 16 vCPUs (Intel Xeon), summing to 45 s.", "BoltzTraP2, band interpolation and Boltzmann transport (6 atoms, 2 bands, 595 irreducible k-points): 7 s on 4 vCPUs (AMD EPYC).", "Together these used 14 vCPU-minutes."]}}